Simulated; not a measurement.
{"formula": "Na4ScSbO6", "space_group": "C2", "property": "band gap under pressure", "method": {"name": "r²SCAN, from cells of slightly less and more volume with the shape and atoms relaxed, at 0 K", "program": "dft", "known_error": "In our tests of r²SCAN on nine mostly stiff crystals without moments, the gap's dE/d ln V was on average 1.0 eV from the measured one and its dE/dP 7 meV per GPa, though a soft crystal's error per GPa can be many times that."}, "notes": ["The slopes leave out spin–orbit coupling, which can change them.", "The remaining notes are on the crystal's structure and ground state.", "The gap in r²SCAN is typically 20 to 30% too narrow, by our tests."], "values": {"gap_slope_with_pressure_meV_per_GPa": 59.0, "gap_slope_with_log_volume_eV": -5.31, "least_direct_gap_slope_with_log_volume_eV": -5.06, "hydrostatic_bulk_modulus_GPa": 90.0}, "structure": {"cell": {"a": 5.516, "b": 9.53, "c": 5.729, "beta": 109.2}, "sites": [["Na", "2a", 0, 0, 0], ["Na", "2a", 0, 0.3165, 0], ["Na", "2a", 0, 0.657, 0], ["Na", "2b", 0, 0.1584, 0.5], ["Sc", "2b", 0, 0.8258, 0.5], ["Sb", "2b", 0, 0.491, 0.5], ["O", "4c", 0.2008, 0.6503, 0.7102], ["O", "4c", 0.2313, 0.4771, 0.2928], ["O", "4c", 0.2444, 0.3474, 0.7105]], "relaxed_in": "r²SCAN", "starting_structure": "a guess, made by putting other elements into another crystal's structure, and relaxing or resizing it with learned potentials"}, "ground_state": {"method": "r²SCAN", "program": "dft", "energy_above_hull_meV_per_atom": 0, "band_gap_eV": 3.78, "band_gap_with_spin_orbit_eV": 3.79, "magnetic_order": "none"}, "notes_on_the_results": {"notes": ["With 2% less and more volume (steps of 0.02 in ln V), and the shape and atoms relaxed, the pressure changes by +1.88 and −1.72 GPa, which is a bulk modulus of 90.0 GPa. Each 1% of volume changes a by 0.27%, b by 0.28% and c by 0.44%, and the angles too.", "The r²SCAN gap changes by +107 meV when squeezed and by −106 meV when stretched, so dE/d ln V is −5.31 eV and dE/dP is 59.0 meV per GPa.", "The least direct gap changes by +102 meV when squeezed and by −101 meV when stretched, so its dE/d ln V is −5.06 eV and its dE/dP is 56.2 meV per GPa."]}, "run_times": {"this_property": ["r²SCAN relaxation in a fixed cell, 7 runs (12 atoms, 256 k-points): from 12 s (1 step) to 48 s (5 steps) on 16 vCPUs (Intel Xeon), summing to 2.8 min.", "r²SCAN single point with band energies, 3 runs (12 atoms, bands at 82 k-points): from 19 s (4×4×4 k-mesh) to 26 s (80 k-points) on 4 vCPUs (Intel Xeon), summing to 69 s.", "Together these used 49 vCPU-minutes."]}}